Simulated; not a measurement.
{"formula": "Zn3B7O13Cl", "space_group": "F-43c", "property": "band gap under pressure", "method": {"name": "r²SCAN, from cells of slightly less and more volume with the shape and atoms relaxed, at 0 K", "program": "dft", "known_error": "In our tests of r²SCAN on nine mostly stiff crystals without moments, the gap's dE/d ln V was on average 1.0 eV from the measured one and its dE/dP 7 meV per GPa, though a soft crystal's error per GPa can be many times that."}, "notes": ["The remaining notes are on the crystal's structure and ground state.", "The gap in r²SCAN is typically 20 to 30% too narrow, by our tests."], "caution": "Some of these results are doubtful; see the notes after them.", "structure": {"cell": {"a": 12.034}, "sites": [["Zn", "24c", 0, 0.25, 0.25], ["B", "24d", 0.25, 0, 0], ["B", "32e", 0.0806, 0.0806, 0.0806], ["O", "8a", 0, 0, 0], ["O", "96h", 0.0193, 0.0979, 0.1805], ["Cl", "8b", 0.25, 0.25, 0.25]], "relaxed_in": "r²SCAN", "starting_structure": "a calculated one from the Materials Cloud three-dimensional crystals database, as copied in the data set Massive Atomic Diversity"}, "values": {"gap_slope_with_pressure_meV_per_GPa": 42.7, "gap_slope_with_log_volume_eV": -7.38, "least_direct_gap_slope_with_log_volume_eV": -7.38, "hydrostatic_bulk_modulus_GPa": 173}, "ground_state": {"method": "r²SCAN", "program": "dft", "energy_above_hull_meV_per_atom": 16, "band_gap_eV": 5.66, "magnetic_order": "none"}, "notes_on_the_results": {"notes": ["With 2% less and more volume (steps of 0.02 in ln V), and the shape and atoms relaxed, the pressure changes by +3.60 and −3.32 GPa, which is a bulk modulus of 173 GPa.", "The r²SCAN gap changes by +144 meV when squeezed and by −151 meV when stretched, so dE/d ln V is −7.38 eV and dE/dP is 42.7 meV per GPa.", "The gap stays direct, so the least direct gap has nearly the same slope.", "A small strain leads to a lower energy, so the structure may be unstable, and these results are for it with its symmetry kept.", "The remaining notes are on the crystal's structure and ground state.", "The crystal lies 16 meV per atom above another structure of this formula, one from the Materials Project in space group R3c."]}, "run_times": {"this_property": ["r²SCAN relaxation in a fixed cell, 3 runs (48 atoms, 5×5×5 k-mesh): from 15 s (1 step) to 27 s (5 steps) on 16 vCPUs (AMD EPYC), summing to 69 s.", "r²SCAN single point with band energies, 3 runs (48 atoms, 3×3×3 k-mesh, bands at 8 k-points): 9 to 10 s each on 16 vCPUs (AMD EPYC), summing to 28 s.", "Together these used 26 vCPU-minutes."]}}